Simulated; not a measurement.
{"formula": "CsTlMgBr6", "space_group": "P312", "property": "spin–orbit splittings at the band edges", "method": {"name": "r²SCAN with spin–orbit coupling", "program": "dft", "known_error": "In our tests on 11 semiconductors with no atom heavier than tellurium, r²SCAN's split-off energies were typically 5% under the measured ones (in Carrier and Wei, arXiv:cond-mat/0403409), while its gaps are usually too narrow, and its spin splittings have had only one test against measurement (Sakano et al., arXiv:1205.3005)."}, "notes": ["The bands, and so the gap, were made self-consistent with spin–orbit coupling, with no atom moved.", "Coordinates of k are in the reciprocal axes of the conventional cell.", "The remaining notes are on the crystal's structure and ground state.", "The gap of a halide in r²SCAN+rVV10 is typically 25 to 35% too narrow, by our tests.", "With spin–orbit coupling a gap in r²SCAN+rVV10 is usually too narrow, so it needn't be nearer the real one than the gap without."], "values": {"r²SCAN_gap_without_the_coupling_eV": 2.15, "r²SCAN_gap_with_the_coupling_eV": 2.02, "valence_top_at": "near k = (0, 0, 0.33)", "conduction_bottom_at": "Γ", "valence_spin_splitting_meV": 5, "valence_spin_splitting_coefficient_α_eV_Å": "under 0.05", "conduction_spin_splitting_meV": 0, "conduction_spin_splitting_coefficient_α_eV_Å": 0.06}, "structure": {"cell": {"a": 6.959, "c": 8.138}, "sites": [["Cs", "1a", 0, 0, 0], ["Tl", "1d", "1/3", "2/3", 0.5], ["Mg", "1f", "2/3", "1/3", 0.5], ["Br", "6l", 0.3705, 0.0101, 0.307]], "relaxed_in": "r²SCAN+rVV10", "starting_structure": "a calculated one from the Alexandria database"}, "ground_state": {"method": "r²SCAN+rVV10", "program": "dft", "energy_above_hull_meV_per_atom": 47, "magnetic_order": "none"}, "notes_on_the_results": {"notes": ["Without the coupling, neither edge is a threefold level that lies clear of the other bands, so no split-off energy is given.", "Spins at the valence edge: the band's two branches lie 5.1 meV apart. The edge lies 0.129 Å⁻¹ from A, where time reversal makes them meet, and 1.3 meV higher than the band there. Near A they have no splitting that is linear in k, or one with a coefficient under 0.05 eV Å. The fit gives about 0.023, which is too small to be resolved here.", "Spins at the conduction edge: the band's two branches lie within 1 meV of each other. Near Γ they part by 2αk, with a linear coefficient α of 0.06 eV Å across [0 0 1] and under 0.05 along it. The spins point towards the point or away from it, in a radial pattern. Their component along any one axis makes up at most 47% of their squared length, with each direction of k weighted by its splitting squared. Rashba's pattern makes up 0% of the spins' squared length, with the same weights."]}, "run_times": {"this_property": ["r²SCAN single point, 2 runs (9 atoms): 9 s (48 k-points) and 19 s (150 k-points) on 4 vCPUs (Intel Xeon).", "r²SCAN single point with band energies, 3 runs (9 atoms, 48 k-points): from 14 s (bands at 12 k-points) to 26 s (bands at 38 k-points) on 4 vCPUs (Intel Xeon), summing to 60 s.", "r²SCAN+SOC single point with band energies (9 atoms, 48 k-points, with a search for the band edges over many further k-points): 23 s on 16 vCPUs (Intel Xeon).", "Together these used 12 vCPU-minutes."]}}